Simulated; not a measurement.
{"property": "hyperfine couplings of a paramagnetic defect, as ESR and ENDOR would see them", "host": "α-quartz SiO₂", "formula": "SiO2", "defect": "a vacancy of Si", "symbol": "v_Si", "charge": -3, "spin_S": "1/2", "method": "Every coupling is calculated by DFT, and not measured, in the plane-wave PAW program VASP 6.6.1 (a patched build), with the tensors as in Szász, Hornos, Marsman and Gali (Phys. Rev. B 88, 075202). Each is under its method's name: the screened hybrid HSE06; DD-PBE0, an unscreened hybrid with a share of 1/ε∞ = 0.417 of exact exchange (with ε∞ from r²SCAN in our DFT code); the meta-GGA r²SCAN; or the GGA PBEsol. With less exact exchange a trapped carrier tends to spread further. The cell has 144 sites, on r²SCAN's lattice from our DFT code, with the Γ point alone, a cutoff of 400 eV and the PAW files O and Si_GW. The starting structure and the spin came from an earlier search over sites, shapes and spins, in r²SCAN and HSE06 in our DFT code. HSE06 relaxed it at that spin, aiming at forces under 0.05 eV/Å. Each method was then made self-consistent at that one structure and spin, from HSE06's orbitals. The contact term includes VASP's perturbative term for the core's polarisation at O, which VASP finds with a GGA's potential in every method. It leaves out the frozen core's polarisation at Si. The calculation is scalar-relativistic, with no spin–orbit coupling, and so has no g shift and no orbital term. It has no vibrations either. Nuclear spins, moments and abundances are from EasySpin's table, after Stone (IAEA INDC(NDS)-0658 and 0650).", "lab_check": "For nuclei other than transition-metal guests' own, the method passed its check against 73 measured couplings of 45 centres: HSE06's median error in a coupling's size was 7%, with 65 within 30%. DD-PBE0's was 7%, r²SCAN's 10% and PBEsol's 19%. HSE06's median error in 16 measured quadrupole couplings' sizes was 8%, and 58 of 71 centres had the point group of their source's model. Signs weren't checked, and many of the measured values were read from abstracts or from others' tables. Another 8 measured centres have no finished calculation.", "known_error": "In tests in HSE06 on a few centres, the largest coupling of the atom with the most spin changed by up to 7% in a cell twice as large (5 centres, in SiC, AlN, Si₃N₄ and HfO₂), by up to 3% with a higher cutoff and finer grids (9 centres), and by under 1% when relaxed further (10). In the first two of those tests, weaker couplings changed by up to 11% and 6%. All of those were at the Γ point. For five more centres in smaller cells of InGaZnO₄, In₂O₃ and ZnO, three of them at a mean-value point, the higher cutoff and finer grids changed none by over 4%. In narrower gaps the spin reaches further, and the errors are larger: for Se⁺ in Si, in PBEsol, 512 sites on a mesh changed the nearest Si's coupling by about 20%, and a weaker one by over a factor of two. Each PAW file was tested on a few small radicals or free ions, against all-electron X2C in PySCF in the same functional, with the coupling's operator by our own code. Each isotope below has VASP's error in a for the worst test with s-like spin, and for the worst with pure p or d spin, whose a comes from polarisation alone, where there was such a test. Those errors are percentages of the all-electron HSE06 value, and a positive one lies on the side away from zero. With p or d spin, much of r²SCAN's and PBEsol's difference from HSE06 in a is this error in the core's treatment, so b and the atoms' spins compare the functionals more fairly. The field gradients weren't tested in that way. Quadrupole couplings of B, Zn, Ga, Ge and In may be somewhat off. Searching 61 defects again, with three times the random moves, found a lower state at 7 of their 183 stable charges (4%).", "definitions": "Couplings are for H = S·A·I, with the state's whole spin S, and include the sign of the isotope's magnetic moment. The isotropic part a is the contact term. The axial part b is half of the dipolar principal value of largest size, so an axial tensor has a + 2b along its axis and a − b across it. At g = 2, 28.0 MHz splits a line by 1 mT. Vzz is the electric field gradient's principal value of largest size, and η is |Vxx − Vyy|/|Vzz|. In the methods other than HSE06, b and Vzz are from the principal values whose axes lie nearest to HSE06's. An atom's spin is the net spin, in electrons, of all the space that is nearer to it than to any other atom, so a vacancy's is shared among its neighbours. The parts by angular momentum are those within its PAW sphere, which misses much of a diffuse orbital and can take in some of a neighbour's. Places are in Å from the defect's middle. They and the axes are in the Cartesian frame of the primitive cell below. A small v is a vacancy.", "notes": ["DD-PBE0 gathers the spin more tightly, and has a force of 0.8 eV/Å at this structure. In a host that screens so weakly HSE06 can still spread a hole too far."], "structure_in_HSE06": {"in_words": "One Si lies between the sites, with 4 O at 1.61 to 1.62 Å. One O lies between the sites, with 2 Si at 1.61 to 1.62 Å. One O lies between the sites, with 2 Si at 1.58 to 1.82 Å. A 4-fold site of Si is empty, 1.64 Å from the Si, 2.43 Å from the O and 5.17 Å from the O. A 4-fold site of Si is empty, 2.83 Å from the Si, 2.44 Å from the O and 2.68 Å from the O. A 2-fold site of O is empty, 1.73 Å from the Si, 1.15 Å from the O and 3.75 Å from the O. A 2-fold site of O is empty, 2.74 Å from the Si, 1.54 Å from the O and 1.47 Å from the O. A host's atom between the sites, with an empty site beside it, has sometimes just swung aside, with its bonds whole.", "atoms_as_element_x_y_z_spin": ["Si -1.00 -0.71 0.91 0.00", "O 0.31 -0.21 0.13 0.00", "O 1.20 1.83 -1.56 0.00", "O -1.74 1.76 -1.99 0.68", "Si 1.36 0.97 -0.24 0.00", "O -1.04 -2.32 0.98 0.00", "O -1.23 -0.18 2.41 0.00", "O -2.26 -0.18 0.04 0.00", "O -1.46 -0.39 -2.88 0.27", "O 0.82 -1.91 3.49 0.00", "Si 2.09 2.52 -2.99 0.00"]}, "spin_on_all_atoms_by_element": {"HSE06": {"O": 0.99, "Si": 0.01}, "DD-PBE0": {"O": 0.99, "Si": 0.01}, "r²SCAN": {"O": 0.99, "Si": 0.01}, "PBEsol": {"O": 0.98, "Si": 0.02}}, "isotopes": {"¹⁷O": {"I": "5/2", "γ/2π_MHz/T": -5.774, "Q_barn": -0.0256, "natural_abundance_percent": 0.038, "tests_on_radicals": {"with s-like spin": {"all_electron_a_in_HSE06_MHz": -275, "VASP's_error_percent": {"HSE06": 3, "r²SCAN": 15, "PBEsol": 6}}, "with pure p spin": {"all_electron_a_in_HSE06_MHz": -58.8, "VASP's_error_percent": {"HSE06": 5, "r²SCAN": 69, "PBEsol": 19}}, "VASP's_error_in_b_in_HSE06_percent": 2}}, "²⁹Si": {"I": "1/2", "γ/2π_MHz/T": -8.465, "natural_abundance_percent": 4.6832, "tests_on_radicals": {"with s-like spin": {"all_electron_a_in_HSE06_MHz": -416, "VASP's_error_percent": {"HSE06": 1, "r²SCAN": -5, "PBEsol": 2}}, "with pure p spin": {"all_electron_a_in_HSE06_MHz": -145, "VASP's_error_percent": {"HSE06": 3, "r²SCAN": -15, "PBEsol": 8}}, "VASP's_error_in_b_in_HSE06_percent": -1}}}, "about_the_shells": "No symmetry was imposed on the runs. The approximate point group has those of the crystal's operations that keep the nearby atoms within 0.07 Å (0.2 Å in a flexible network, if its bonds match), and the main spins and their couplings within 15%, in HSE06 or on a mesh if one was run. Spins and tensors are averaged over it, since the supercell and its k-point often have less symmetry than the defect. Where they split like nuclei by more than that, the group found is too low. A shell is the nuclei of one element that lie about as far from the defect's middle and whose principal values match within about 5% of the largest, by symmetry or by chance. Its values are their mean, and its place, neighbours and axis are those of one of them. Only the defect's own atoms, those with the most spin and the most strongly coupled are given, and none that lies nearly as close to the defect's image in the next cell. The values are for one frozen structure, whose spin can be gathered on fewer atoms than ESR finds. A real centre that hops or tunnels between like distortions shows their average, and one on another of the host's sites may differ.", "approximate_point_group": "C1", "shells": [{"nucleus": "¹⁷O", "count": 1, "role": "the defect's own", "place_Å": "1.20 1.83 -1.56", "from_the_nearest_atom_with_the_most_spin_Å": 2.97, "neighbours": "2 Si at 1.58 to 1.82 Å", "spin_on_each_atom": {"HSE06": -0.001, "DD-PBE0": -0.001, "r²SCAN": -0.001, "PBEsol": -0.001}, "isotropic_a_MHz": {"HSE06": 0.64, "DD-PBE0": 0.7, "r²SCAN": 0.84, "PBEsol": 0.59}, "core's_part_of_a_in_HSE06_MHz": -0.07, "axial_b_MHz": {"HSE06": -0.23, "DD-PBE0": -0.24, "r²SCAN": -0.2, "PBEsol": -0.22}, "principal_values_in_HSE06_MHz": [0.88, 0.86, 0.18], "axis_of_b_in_HSE06": "0.98 0.07 0.20", "quadrupole_coupling_eQVzz/h_MHz": {"HSE06": -5.91, "DD-PBE0": -5.97, "r²SCAN": -5.71, "PBEsol": -5.65}, "η_in_HSE06": 0.17}, {"nucleus": "²⁹Si", "count": 1, "role": "the defect's own", "place_Å": "-1.00 -0.71 0.91", "from_the_nearest_atom_with_the_most_spin_Å": 3.88, "neighbours": "4 O at 1.61 to 1.62 Å", "spin_on_each_atom": {"HSE06": 0.0, "DD-PBE0": 0.0, "r²SCAN": 0.0, "PBEsol": 0.0}, "isotropic_a_MHz": {"HSE06": 0.03, "DD-PBE0": 0.01, "r²SCAN": 0.03, "PBEsol": 0.04}, "axial_b_MHz": {"HSE06": -0.22, "DD-PBE0": -0.23, "r²SCAN": -0.22, "PBEsol": -0.21}, "principal_values_in_HSE06_MHz": [-0.42, 0.29, 0.21], "axis_of_b_in_HSE06": "0.17 -0.50 0.85"}, {"nucleus": "¹⁷O", "count": 1, "role": "the defect's own", "place_Å": "0.31 -0.21 0.13", "from_the_nearest_atom_with_the_most_spin_Å": 3.55, "neighbours": "2 Si at 1.61 to 1.62 Å", "spin_on_each_atom": {"HSE06": -0.001, "DD-PBE0": -0.001, "r²SCAN": -0.001, "PBEsol": 0.0}, "isotropic_a_MHz": {"HSE06": 0.1, "DD-PBE0": 0.12, "r²SCAN": 0.11, "PBEsol": 0.09}, "core's_part_of_a_in_HSE06_MHz": -0.02, "axial_b_MHz": {"HSE06": -0.18, "DD-PBE0": -0.18, "r²SCAN": -0.17, "PBEsol": -0.18}, "principal_values_in_HSE06_MHz": [0.31, 0.26, -0.25], "axis_of_b_in_HSE06": "0.59 -0.41 0.69", "quadrupole_coupling_eQVzz/h_MHz": {"HSE06": -6.03, "DD-PBE0": -6.14, "r²SCAN": -5.79, "PBEsol": -5.74}, "η_in_HSE06": 0.2}, {"nucleus": "¹⁷O", "count": 1, "role": "the one with the most spin in HSE06", "place_Å": "-1.74 1.76 -1.99", "neighbours": "1 Si at 1.61 Å", "spin_on_each_atom": {"HSE06": 0.683, "DD-PBE0": 0.782, "r²SCAN": 0.639, "PBEsol": 0.578}, "spin_in_its_sphere_in_HSE06": {"s": 0.013, "p": 0.554}, "isotropic_a_MHz": {"HSE06": -70.5, "DD-PBE0": -83.7, "r²SCAN": -104, "PBEsol": -49.2}, "core's_part_of_a_in_HSE06_MHz": 87.6, "axial_b_MHz": {"HSE06": -104, "DD-PBE0": -118, "r²SCAN": -98.1, "PBEsol": -86.0}, "principal_values_in_HSE06_MHz": [-279, 34.9, 32.6], "axis_of_b_in_HSE06": "-0.21 0.86 0.46", "quadrupole_coupling_eQVzz/h_MHz": {"HSE06": -11.1, "DD-PBE0": -13.0, "r²SCAN": -10.2, "PBEsol": -8.87}, "η_in_HSE06": 0.61}, {"nucleus": "¹⁷O", "count": 1, "place_Å": "-1.46 -0.39 -2.88", "from_the_nearest_atom_with_the_most_spin_Å": 2.35, "neighbours": "1 Si at 1.57 Å", "spin_on_each_atom": {"HSE06": 0.271, "DD-PBE0": 0.186, "r²SCAN": 0.304, "PBEsol": 0.339}, "spin_in_its_sphere_in_HSE06": {"s": 0.016, "p": 0.23}, "isotropic_a_MHz": {"HSE06": -119, "DD-PBE0": -121, "r²SCAN": -129, "PBEsol": -102}, "core's_part_of_a_in_HSE06_MHz": 34.8, "axial_b_MHz": {"HSE06": -42.3, "DD-PBE0": -30.1, "r²SCAN": -46.6, "PBEsol": -49.8}, "principal_values_in_HSE06_MHz": [-204, -77.2, -77.0], "axis_of_b_in_HSE06": "0.27 0.91 0.31", "quadrupole_coupling_eQVzz/h_MHz": {"HSE06": -4.94, "DD-PBE0": -4.18, "r²SCAN": -5.06, "PBEsol": -5.48}, "η_in_HSE06": 0.66}, {"nucleus": "²⁹Si", "count": 1, "place_Å": "-2.58 2.44 -3.18", "from_the_nearest_atom_with_the_most_spin_Å": 1.61, "neighbours": "4 O at 1.61 to 1.64 Å", "spin_on_each_atom": {"HSE06": 0.002, "DD-PBE0": 0.001, "r²SCAN": 0.001, "PBEsol": 0.005}, "spin_in_its_sphere_in_HSE06": {"s": -0.004, "p": -0.005, "d": 0.007}, "isotropic_a_MHz": {"HSE06": 37.6, "DD-PBE0": 44.1, "r²SCAN": 36.7, "PBEsol": 32.0}, "axial_b_MHz": {"HSE06": -1.8, "DD-PBE0": -1.83, "r²SCAN": -1.74, "PBEsol": -1.83}, "principal_values_in_HSE06_MHz": [40.3, 38.5, 34.0], "axis_of_b_in_HSE06": "0.38 0.16 0.91"}, {"nucleus": "²⁹Si", "count": 1, "place_Å": "-0.41 -1.46 -3.36", "from_the_nearest_atom_with_the_most_spin_Å": 3.75, "neighbours": "4 O at 1.57 to 1.66 Å", "spin_on_each_atom": {"HSE06": 0.012, "DD-PBE0": 0.008, "r²SCAN": 0.013, "PBEsol": 0.017}, "spin_in_its_sphere_in_HSE06": {"s": 0.003, "p": 0.007, "d": 0.006}, "isotropic_a_MHz": {"HSE06": -26.9, "DD-PBE0": -23.7, "r²SCAN": -27.1, "PBEsol": -29.2}, "axial_b_MHz": {"HSE06": -4.52, "DD-PBE0": -3.68, "r²SCAN": -4.79, "PBEsol": -4.98}, "principal_values_in_HSE06_MHz": [-35.9, -22.7, -22.1], "axis_of_b_in_HSE06": "0.91 -0.35 -0.23"}, {"nucleus": "¹⁷O", "count": 1, "place_Å": "-1.22 -2.76 -3.99", "from_the_nearest_atom_with_the_most_spin_Å": 4.97, "neighbours": "2 Si at 1.59 to 1.65 Å", "spin_on_each_atom": {"HSE06": 0.011, "DD-PBE0": 0.006, "r²SCAN": 0.015, "PBEsol": 0.02}, "spin_in_its_sphere_in_HSE06": {"s": 0.001, "p": 0.009}, "isotropic_a_MHz": {"HSE06": -11.0, "DD-PBE0": -7.12, "r²SCAN": -14.7, "PBEsol": -16.1}, "core's_part_of_a_in_HSE06_MHz": 1.34, "axial_b_MHz": {"HSE06": -2.03, "DD-PBE0": -1.26, "r²SCAN": -2.63, "PBEsol": -3.24}, "principal_values_in_HSE06_MHz": [-15.1, -9.04, -8.96], "axis_of_b_in_HSE06": "-0.38 0.86 0.34", "quadrupole_coupling_eQVzz/h_MHz": {"HSE06": -5.48, "DD-PBE0": -5.49, "r²SCAN": -5.25, "PBEsol": -5.24}, "η_in_HSE06": 0.19}], "agreement_between_methods": {"about": "Each is against HSE06. The overlap is 1 − Σ|s − s′|/Σ(|s| + |s′|) over all atoms, and is 1 where their spins are the same. The counts and the mean are over the shells above that have a principal value of 5 MHz or more in HSE06, and the mean is of the changes' sizes, in the principal value whose axis lies nearest to that of HSE06's largest.", "DD-PBE0": {"overlap_of_the_atoms'_spins": 0.9, "shells_with_the_same_sign_of_a": "5 of 5", "same_strongest_shell": true, "mean_change_in_the_largest_principal_value_percent": 18}, "r²SCAN": {"overlap_of_the_atoms'_spins": 0.96, "shells_with_the_same_sign_of_a": "5 of 5", "same_strongest_shell": true, "mean_change_in_the_largest_principal_value_percent": 11}, "PBEsol": {"overlap_of_the_atoms'_spins": 0.9, "shells_with_the_same_sign_of_a": "5 of 5", "same_strongest_shell": true, "mean_change_in_the_largest_principal_value_percent": 19}}, "host_crystal": {"space_group": "P3_221", "primitive_cell_Å": ["4.9192 0.0000 0.0000", "-2.4596 4.2602 0.0000", "0.0000 0.0000 5.4160"], "supercell_matrix": [[-2, 1, 0], [-2, -3, 0], [2, 1, 2]], "nearest_image_Å": 13}, "run_times": ["a rough start in PBEsol or PBEsol+U, an HSE06 relaxation, and the couplings in HSE06 and then in the three other methods, in VASP (143 atoms): 7,640 s on 16 vCPUs (Intel Xeon)."]}